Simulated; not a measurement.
{"formula": "CuAuAl2Te4", "space_group": "I-4", "property": "orbital make-up of the electronic states", "method": {"name": "r²SCAN+rVV10, with Löwdin's projections of the states", "program": "our DFT code", "known_error": "In our tests on 61 crystals, our DFT code and VASP agreed within 0.05 eV on a centre and 1 point on a share nine times in ten, but another choice of orbitals often changes a share by 10 to 60% of itself, and typically moves a centre by 0.1 eV, or by 0.3 for an early metal's d and 0.7 for a metal's p."}, "notes": ["Our DFT code projects the states on free atoms' orbitals, made orthogonal by Löwdin's method, and our own script averages over energy, so counts and shares are approximate.", "A shell's centre is the mean energy of the middle 80% of its filled states, over all its element's atoms, and its marks are the means around their 10% and 90% points. Its count includes its share of the bonds, so a formally empty shell has one too.", "Energies are from the valence-band top, and states are counted down to −12 eV, or −17 for Al 3p, Te 5s and Te 5p. A shell may have gaps between its marks, so its centre is a mean and needn't be a level. Weight in a distant band can pull a mark far out, and the centre too.", "The shares of the highest filled and the lowest empty state are means over any states that are degenerate with them. Those within 0.3 eV can differ, since a flatter band nearby can outweigh that state.", "These states are calculated without spin–orbit coupling, which would split Au 5d and Te 5p.", "The remaining notes are on the crystal's structure and ground state.", "r²SCAN+rVV10 puts Cu's and Ag's filled d levels too high, so such a compound's gap is typically 0.6 to 1.1 eV too narrow, and can close.", "With spin–orbit coupling a gap in r²SCAN+rVV10 is usually too narrow, so it needn't be nearer the real one than the gap without."], "caution": "Some of these results are doubtful; see the notes after them.", "structure": {"cell": {"a": 6.12, "c": 12.072}, "sites": [["Cu", "2a", 0, 0, 0], ["Au", "2c", 0, 0.5, 0.25], ["Al", "2b", 0, 0, 0.5], ["Al", "2d", 0, 0.5, 0.75], ["Te", "8g", 0.2388, 0.2521, 0.88]], "relaxed_in": "r²SCAN+rVV10", "starting_structure": "a calculated one from the Open Quantum Materials Database"}, "values": {"filled_shells": {"Cu 3d": {"electrons_per_atom": 9.8, "centre_eV": -2.09, "lower_mark_eV": -3.4, "upper_mark_eV": -1.0}, "Au 5d": {"electrons_per_atom": 9.8, "centre_eV": -3.77, "lower_mark_eV": -4.9, "upper_mark_eV": -1.6}, "Al 3p": {"electrons_per_atom": 1.8, "centre_eV": null, "lower_mark_eV": null, "upper_mark_eV": -1.7}, "Te 5s": {"electrons_per_atom": 1.7, "centre_eV": -11.85, "lower_mark_eV": -12.4, "upper_mark_eV": -7.9}, "Te 5p": {"electrons_per_atom": 4.5, "centre_eV": -3.34, "lower_mark_eV": -5.7, "upper_mark_eV": -0.8}}, "shares_within_0.3_eV_of_the_valence_band_top_percent": {"Te 5p": 64, "Cu 3d": 18, "Au 5d": 10, "Al 3p": 2, "Te 5s": 1, "the rest": 5}, "shares_within_0.3_eV_of_the_conduction_band_bottom_percent": {"Te 5s": 27, "Te 5p": 13, "Al 3p": 2, "Cu 3d": 1, "the rest": 58}, "shares_of_the_highest_filled_state_percent": {"Te 5p": 66, "Cu 3d": 20, "Au 5d": 9, "Al 3p": 2, "the rest": 4}, "shares_of_the_lowest_empty_state_percent": {"Te 5s": 31, "Te 5p": 5, "the rest": 64}}, "ground_state": {"method": "r²SCAN+rVV10", "program": "our DFT code", "energy_above_hull_meV_per_atom": 24, "magnetic_order": "none"}, "notes_on_the_results": {"notes": ["Part of Al 3p lies far down, among the s bands, which pull its lower mark down to −11.9 eV, and can pull its centre too, which comes out at −5.34 eV, so neither is given as a value.", "At the conduction-band bottom the band is so light that few k-points lie near it, so the shares within 0.3 eV of it may be off by 10 points.", "The rest of the states lies in shells that aren't named, such as most elements' outer s, or in no orbital, as between the atoms. At the conduction-band bottom it is so large that the named shells are a poor description. Most metals' empty p shells aren't projected on, so their neighbours' counts and shares take in part of that weight."]}, "run_times": {"this_property": ["Our DFT code, r²SCAN+rVV10 single point with density of states (8 atoms, 5×5×5 k-mesh, 10×10×10 k-mesh for the density of states): 30 s on 16 vCPUs (AMD EPYC)."]}}